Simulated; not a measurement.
{"series": "recombinative desorption, as the reaction changes (crystal: Si₀.₇₅Ge₀.₂₅; face: (001)-2×1; cover of the other sites: H; site: the two atoms of one dimer; site's atoms: Ge and Ge; strain: that of growth on Si)", "what_changes": "the reaction", "about": "These values are gathered from the members' own records, and the series may have further members that aren't given here. A pair of members is compared in the methods that have both. The methods disagree on it if two put it in opposite orders, each by more than any stated margin, and it's otherwise too close to tell if one is within that margin. Signs are counted likewise. A percentage is null where the mean size is within the margin. Agreement between methods doesn't show that they're right.", "quantities": [{"quantity": "the barrier from the lowest earlier minimum on the surface to the saddle, in eV", "methods_and_checks": ["Plane-wave PAW DFT on slabs in the DFT code, with no zero-point terms. A learned potential proposed the structures, r²SCAN+rVV10 converged them, and any other method is a single point on those. This sort of step missed our check against measurements. Against 6 measured barriers to the desorption of H₂ from Si, Ge and diamond, and of HCl and HBr from Ge, with zero-point terms added and the lowest of our mechanisms for each, r²SCAN+rVV10 was off by 0.33 eV on average (15% of their mean size), and too high in 4. On the same structures the error was 0.34 eV (15%) in HSE06-D3(BJ), 0.43 eV (19%) in rev-vdW-DF2, 0.49 eV (21%) in RPBE. Of 8 differences over 0.3 eV between those cases, r²SCAN+rVV10 had the right sign in 8, and was off by 0.63 eV (39%) on average. Most of the references rest on desorption peaks with an assumed prefactor, and are uncertain by about 15%. The largest misses, on diamond, are each for one mechanism. RPBE has no dispersion term, so can put a state that dispersion binds, as it does a large adsorbed molecule, far too high. The methods' agreement is therefore also counted without it. A value “on a cluster” is a hybrid's on the slab, corrected to the named method on a cluster that is cut from it, and so isn't independent of that hybrid's."], "members": [{"member": "Cl* + H* → HCl(g), at the two atoms of one dimer (Ge–Cl and Ge–H)", "r²SCAN+rVV10": 1.87, "CCSD(T) on a cluster": 2.01, "HSE06-D3(BJ)": 1.84, "rev-vdW-DF2": 1.58, "RPBE": 1.59, "ωB97M-V": 2.03}, {"member": "H* + H* → H₂(g), at the two atoms of one dimer (Ge–H and Ge–H)", "r²SCAN+rVV10": 2.27, "CCSD(T) on a cluster": 2.52, "HSE06-D3(BJ)": 2.28, "rev-vdW-DF2": 2.01, "RPBE": 2.05, "ωB97M-V": 2.56}], "agreement": {"margin": 0.03, "all methods but CCSD(T) on a cluster and RPBE": {"on_each_member's_sign": {"agree": 2, "disagree": 0}, "on_each_pair's_order": {"agree": 1, "disagree": 0}}, "all methods": {"on_each_member's_sign": {"agree": 2, "disagree": 0}, "on_each_pair's_order": {"agree": 1, "disagree": 0}}, "HSE06-D3(BJ) against r²SCAN+rVV10": {"on_each_member's_sign": {"agree": 2, "disagree": 0}, "on_each_pair's_order": {"agree": 1, "disagree": 0}, "mean_difference": -0.01, "mean_absolute_difference_as_percent_of_the_mean_size": 1.0, "mean_absolute_difference_in_changes_between_members_as_percent_of_their_mean_size": 10.0}, "rev-vdW-DF2 against r²SCAN+rVV10": {"on_each_member's_sign": {"agree": 2, "disagree": 0}, "on_each_pair's_order": {"agree": 1, "disagree": 0}, "mean_difference": -0.275, "mean_absolute_difference_as_percent_of_the_mean_size": 13.3, "mean_absolute_difference_in_changes_between_members_as_percent_of_their_mean_size": 7.5}, "ωB97M-V against r²SCAN+rVV10": {"on_each_member's_sign": {"agree": 2, "disagree": 0}, "on_each_pair's_order": {"agree": 1, "disagree": 0}, "mean_difference": 0.225, "mean_absolute_difference_as_percent_of_the_mean_size": 10.9, "mean_absolute_difference_in_changes_between_members_as_percent_of_their_mean_size": 32.5}, "CCSD(T) on a cluster against r²SCAN+rVV10": {"on_each_member's_sign": {"agree": 2, "disagree": 0}, "on_each_pair's_order": {"agree": 1, "disagree": 0}, "mean_difference": 0.195, "mean_absolute_difference_as_percent_of_the_mean_size": 9.4, "mean_absolute_difference_in_changes_between_members_as_percent_of_their_mean_size": 27.5}, "RPBE against r²SCAN+rVV10": {"on_each_member's_sign": {"agree": 2, "disagree": 0}, "on_each_pair's_order": {"agree": 1, "disagree": 0}, "mean_difference": -0.25, "mean_absolute_difference_as_percent_of_the_mean_size": 12.1, "mean_absolute_difference_in_changes_between_members_as_percent_of_their_mean_size": 15.0}}}, {"quantity": "the largest rise on the whole way from the reactants to the products, any desorption included, in eV", "methods_and_checks": ["Plane-wave PAW DFT on slabs in the DFT code, with no zero-point terms. A learned potential proposed the structures, r²SCAN+rVV10 converged them, and any other method is a single point on those. This sort of step missed our check against measurements. Against 6 measured barriers to the desorption of H₂ from Si, Ge and diamond, and of HCl and HBr from Ge, with zero-point terms added and the lowest of our mechanisms for each, r²SCAN+rVV10 was off by 0.33 eV on average (15% of their mean size), and too high in 4. On the same structures the error was 0.34 eV (15%) in HSE06-D3(BJ), 0.43 eV (19%) in rev-vdW-DF2, 0.49 eV (21%) in RPBE. Of 8 differences over 0.3 eV between those cases, r²SCAN+rVV10 had the right sign in 8, and was off by 0.63 eV (39%) on average. Most of the references rest on desorption peaks with an assumed prefactor, and are uncertain by about 15%. The largest misses, on diamond, are each for one mechanism. RPBE has no dispersion term, so can put a state that dispersion binds, as it does a large adsorbed molecule, far too high. The methods' agreement is therefore also counted without it. A value “on a cluster” is a hybrid's on the slab, corrected to the named method on a cluster that is cut from it, and so isn't independent of that hybrid's."], "members": [{"member": "Cl* + H* → HCl(g), at the two atoms of one dimer (Ge–Cl and Ge–H)", "r²SCAN+rVV10": 2.17, "CCSD(T) on a cluster": 2.15, "HSE06-D3(BJ)": 2.15, "rev-vdW-DF2": 1.83, "RPBE": 1.59, "ωB97M-V": 2.26}, {"member": "H* + H* → H₂(g), at the two atoms of one dimer (Ge–H and Ge–H)", "r²SCAN+rVV10": 2.27, "CCSD(T) on a cluster": 2.52, "HSE06-D3(BJ)": 2.28, "rev-vdW-DF2": 2.01, "RPBE": 2.05, "ωB97M-V": 2.56}], "agreement": {"margin": 0.03, "all methods but CCSD(T) on a cluster and RPBE": {"on_each_member's_sign": {"agree": 2, "disagree": 0}, "on_each_pair's_order": {"agree": 1, "disagree": 0}}, "all methods": {"on_each_member's_sign": {"agree": 2, "disagree": 0}, "on_each_pair's_order": {"agree": 1, "disagree": 0}}, "HSE06-D3(BJ) against r²SCAN+rVV10": {"on_each_member's_sign": {"agree": 2, "disagree": 0}, "on_each_pair's_order": {"agree": 1, "disagree": 0}, "mean_difference": -0.005, "mean_absolute_difference_as_percent_of_the_mean_size": 0.7, "mean_absolute_difference_in_changes_between_members_as_percent_of_their_mean_size": 30.0}, "rev-vdW-DF2 against r²SCAN+rVV10": {"on_each_member's_sign": {"agree": 2, "disagree": 0}, "on_each_pair's_order": {"agree": 1, "disagree": 0}, "mean_difference": -0.3, "mean_absolute_difference_as_percent_of_the_mean_size": 13.5, "mean_absolute_difference_in_changes_between_members_as_percent_of_their_mean_size": 80.0}, "ωB97M-V against r²SCAN+rVV10": {"on_each_member's_sign": {"agree": 2, "disagree": 0}, "on_each_pair's_order": {"agree": 1, "disagree": 0}, "mean_difference": 0.19, "mean_absolute_difference_as_percent_of_the_mean_size": 8.6, "mean_absolute_difference_in_changes_between_members_as_percent_of_their_mean_size": 200.0}, "CCSD(T) on a cluster against r²SCAN+rVV10": {"on_each_member's_sign": {"agree": 2, "disagree": 0}, "on_each_pair's_order": {"agree": 1, "disagree": 0}, "mean_difference": 0.115, "mean_absolute_difference_as_percent_of_the_mean_size": 6.1, "mean_absolute_difference_in_changes_between_members_as_percent_of_their_mean_size": 270.0}, "RPBE against r²SCAN+rVV10": {"on_each_member's_sign": {"agree": 2, "disagree": 0}, "on_each_pair's_order": {"agree": 1, "disagree": 0}, "mean_difference": -0.4, "mean_absolute_difference_as_percent_of_the_mean_size": 18.0, "mean_absolute_difference_in_changes_between_members_as_percent_of_their_mean_size": 360.0}}}, {"quantity": "the reaction energy, in eV", "methods_and_checks": ["Plane-wave PAW DFT on slabs in the DFT code, with no zero-point terms. A learned potential proposed the structures, r²SCAN+rVV10 converged them, and any other method is a single point on those. This sort of step missed our check against measurements. Against 6 measured barriers to the desorption of H₂ from Si, Ge and diamond, and of HCl and HBr from Ge, with zero-point terms added and the lowest of our mechanisms for each, r²SCAN+rVV10 was off by 0.33 eV on average (15% of their mean size), and too high in 4. On the same structures the error was 0.34 eV (15%) in HSE06-D3(BJ), 0.43 eV (19%) in rev-vdW-DF2, 0.49 eV (21%) in RPBE. Of 8 differences over 0.3 eV between those cases, r²SCAN+rVV10 had the right sign in 8, and was off by 0.63 eV (39%) on average. Most of the references rest on desorption peaks with an assumed prefactor, and are uncertain by about 15%. The largest misses, on diamond, are each for one mechanism. RPBE has no dispersion term, so can put a state that dispersion binds, as it does a large adsorbed molecule, far too high. The methods' agreement is therefore also counted without it. A value “on a cluster” is a hybrid's on the slab, corrected to the named method on a cluster that is cut from it, and so isn't independent of that hybrid's."], "members": [{"member": "Cl* + H* → HCl(g), at the two atoms of one dimer (Ge–Cl and Ge–H)", "r²SCAN+rVV10": 2.17, "CCSD(T) on a cluster": 2.15, "HSE06-D3(BJ)": 2.15, "rev-vdW-DF2": 1.83, "RPBE": 1.52, "ωB97M-V": 2.26}, {"member": "H* + H* → H₂(g), at the two atoms of one dimer (Ge–H and Ge–H)", "r²SCAN+rVV10": 1.49, "CCSD(T) on a cluster": 1.56, "HSE06-D3(BJ)": 1.49, "rev-vdW-DF2": 1.11, "RPBE": 0.98, "ωB97M-V": 1.65}], "agreement": {"margin": 0.03, "all methods but CCSD(T) on a cluster and RPBE": {"on_each_member's_sign": {"agree": 2, "disagree": 0}, "on_each_pair's_order": {"agree": 1, "disagree": 0}}, "all methods": {"on_each_member's_sign": {"agree": 2, "disagree": 0}, "on_each_pair's_order": {"agree": 1, "disagree": 0}}, "HSE06-D3(BJ) against r²SCAN+rVV10": {"on_each_member's_sign": {"agree": 2, "disagree": 0}, "on_each_pair's_order": {"agree": 1, "disagree": 0}, "mean_difference": -0.01, "mean_absolute_difference_as_percent_of_the_mean_size": 0.5, "mean_absolute_difference_in_changes_between_members_as_percent_of_their_mean_size": 2.9}, "rev-vdW-DF2 against r²SCAN+rVV10": {"on_each_member's_sign": {"agree": 2, "disagree": 0}, "on_each_pair's_order": {"agree": 1, "disagree": 0}, "mean_difference": -0.36, "mean_absolute_difference_as_percent_of_the_mean_size": 19.7, "mean_absolute_difference_in_changes_between_members_as_percent_of_their_mean_size": 5.9}, "ωB97M-V against r²SCAN+rVV10": {"on_each_member's_sign": {"agree": 2, "disagree": 0}, "on_each_pair's_order": {"agree": 1, "disagree": 0}, "mean_difference": 0.125, "mean_absolute_difference_as_percent_of_the_mean_size": 6.8, "mean_absolute_difference_in_changes_between_members_as_percent_of_their_mean_size": 10.3}, "CCSD(T) on a cluster against r²SCAN+rVV10": {"on_each_member's_sign": {"agree": 2, "disagree": 0}, "on_each_pair's_order": {"agree": 1, "disagree": 0}, "mean_difference": 0.025, "mean_absolute_difference_as_percent_of_the_mean_size": 2.5, "mean_absolute_difference_in_changes_between_members_as_percent_of_their_mean_size": 13.2}, "RPBE against r²SCAN+rVV10": {"on_each_member's_sign": {"agree": 2, "disagree": 0}, "on_each_pair's_order": {"agree": 1, "disagree": 0}, "mean_difference": -0.58, "mean_absolute_difference_as_percent_of_the_mean_size": 31.7, "mean_absolute_difference_in_changes_between_members_as_percent_of_their_mean_size": 20.6}}}]}